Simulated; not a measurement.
{"formula": "BaCaTe2", "space_group": "Pmmn", "property": "orbital make-up of the electronic states", "method": {"name": "r²SCAN+rVV10, with Löwdin's projections of the states", "program": "our DFT code", "known_error": "In our tests on 61 crystals, our DFT code and VASP agreed within 0.05 eV on a centre and 1 point on a share nine times in ten, but another choice of orbitals often changes a share by 10 to 60% of itself, and typically moves a centre by 0.1 eV, or by 0.3 for an early metal's d and 0.7 for a metal's p."}, "notes": ["Our DFT code projects the states on free atoms' orbitals, made orthogonal by Löwdin's method, and our own script averages over energy, so counts and shares are approximate.", "A shell's centre is the mean energy of the middle 80% of its filled states, over all its element's atoms, and its marks are the means around their 10% and 90% points. Its count includes its share of the bonds, so a formally empty shell has one too.", "Energies are from the valence-band top, and states are counted down to −17 eV. A shell may have gaps between its marks, so its centre is a mean and needn't be a level. Weight in a distant band can pull a mark far out, and the centre too.", "The shares of the highest filled and the lowest empty state are means over any states that are degenerate with them. Those within 0.3 eV can differ, since a flatter band nearby can outweigh that state.", "The rest of the states lies in shells that aren't named, such as most elements' outer s, or in no orbital, as between the atoms. Most metals' empty p shells aren't projected on, so their neighbours' counts and shares take in part of that weight.", "The empty d shells of Ba and Ca are projected on for the shares, and not for the counts.", "The d shells of Ba and Ca are wide enough to take in part of the neighbours' states, so their weight in the filled states can be too high.", "These states are calculated without spin–orbit coupling, which would split Ba 5p and Te 5p.", "The remaining notes are on the crystal's structure and ground state.", "The gap in r²SCAN+rVV10 is typically 20 to 30% too narrow, by our tests.", "With spin–orbit coupling a gap in r²SCAN+rVV10 is usually too narrow, so it needn't be nearer the real one than the gap without."], "caution": "The crystal's structure or ground state is in some doubt; see the notes after the results.", "values": {"filled_shells": {"Ba 5p": {"electrons_per_atom": 6.0, "centre_eV": -12.67, "lower_mark_eV": -12.9, "upper_mark_eV": -12.0}, "Te 5s": {"electrons_per_atom": 1.9, "centre_eV": -9.65, "lower_mark_eV": -10.3, "upper_mark_eV": -9.5}, "Te 5p": {"electrons_per_atom": 5.4, "centre_eV": -1.29, "lower_mark_eV": -2.3, "upper_mark_eV": -0.6}}, "shares_within_0.3_eV_of_the_valence_band_top_percent": {"Te 5p": 92, "Ba 5d": 4, "Ca 3d": 3, "the rest": 2}, "shares_within_0.3_eV_of_the_conduction_band_bottom_percent": {"Ba 5d": 63, "Ca 3d": 29, "Te 5p": 3, "the rest": 5}, "shares_of_the_highest_filled_state_percent": {"Te 5p": 98, "the rest": 2}, "shares_of_the_lowest_empty_state_percent": {"Ba 5d": 64, "Ca 3d": 32, "Te 5p": 1, "the rest": 4}}, "structure": {"origin_choice": 2, "cell": {"a": 4.689, "b": 6.768, "c": 9.477}, "sites": [["Ba", "2a", 0.25, 0.25, 0.1304], ["Ca", "2a", 0.25, 0.25, 0.6202], ["Te", "2b", 0.25, 0.75, 0.1448], ["Te", "2b", 0.25, 0.75, 0.6054]], "relaxed_in": "r²SCAN+rVV10", "starting_structure": "a calculated one from the Alexandria database"}, "ground_state": {"method": "r²SCAN+rVV10", "program": "our DFT code", "energy_above_hull_meV_per_atom": 39, "magnetic_order": "none"}, "notes_on_the_results": {"notes": ["The highest energy at which Ba 5p holds most of the states is −12.51 eV, and the next band begins 2.25 eV above that.", "The remaining notes are on the crystal's structure and ground state.", "Another structure of this formula, one from Alexandria in space group R-3m, lies 13 meV per atom below the crystal."]}, "run_times": {"this_property": ["Our DFT code, r²SCAN+rVV10 single point with density of states, 2 runs (8 atoms, 72 k-points, 576-point k-mesh for the density of states): 19 to 23 s each on 16 vCPUs (AMD EPYC).", "Of these, the runs added for the analysis of the shells (methods run: r²SCAN+rVV10) used 5.1 vCPU-minutes.", "Of these, the runs added for the analysis of the band edges (methods run: r²SCAN+rVV10) used 6.1 vCPU-minutes.", "A calculation may also rest on runs that weren't added for it."]}}